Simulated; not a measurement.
{"what": "Modifying a surface, as before an etch: O replaced by 2 F, on bare α-MoO₃(010)", "coverage": "14 exchanges in the cell, which is 10.8 per nm², or 14/9 for each (1×1) cell of the unreconstructed face", "series": "The coverage changes, through 1, 2, 4, 7, 9 and 14 in the cell.", "method": "Plane-wave PAW DFT in our DFT code, with a smooth cutoff centred on 570 eV, a Γ-centred 2×2 mesh, a dipole correction, and Gaussian smearing of 0.02 eV, extrapolated to zero. Slabs and gases were relaxed in r²SCAN+rVV10. RPBE, rev-vdW-DF2 and HSE06 are single points on the r²SCAN+rVV10 structures and lattice, and of those only rev-vdW-DF2 has dispersion. The cell keeps the untreated lattice, so a modified layer can be strained. Energies have no zero-point, thermal or spin–orbit terms, and none is a barrier. Each slab's energy had a search for lower electronic states, spin-polarised ones included (a lighter one in HSE06). Each gas is the lowest of a few shapes, in each functional's own lowest spin, which needn't be the measured ground state.", "starting_surface": "Mo₁₈O₅₄, over 129.2 Å². The slab was cut from the bulk crystal, with one double layer of octahedra, of which the lower Mo and two in three of their O are held. The face's indices are those of the setting Pbnm. The slab is one sheet, which is too thin for a step that removes Mo.", "search": "Basin hopping with short anneals, on the learned potentials PET-MAD-XS and PET-MAD-S (1.6), which have no spin, tried 10,190 structures, with the added atoms on the surface, in its bonds and beneath it. From the lowest, 400 more were tried on another learned potential. The surface's own atoms could move, but none was added or lost beyond the exchange, which fixes only the net composition. A structure didn't count if a molecule had come off, if two like added atoms had bonded, if one lay among the held atoms, or if it stood over 6 Å above the starting top. DFT calculated 20 of them and relaxed 12, with PET-MAD-S choosing the optimiser's steps. The lowest in this cell needn't be the real surface's form, nor one that it can reach.", "known_errors": "This surface's values haven't been checked against measurements. On elemental metals, r²SCAN+rVV10 overbound 14 measured adatoms by a mean 12% of their bonds (0.41 eV), and RPBE erred by 5%. Against nine measured enthalpies of reactions among main-group gases, the bare electronic energies were off by a mean 2% (0.16 eV) in r²SCAN+rVV10, 8% in RPBE, 5% in rev-vdW-DF2 and 2% in HSE06. Against four of tungsten's fluorides, which also lack spin–orbit coupling, r²SCAN+rVV10 overbound by a mean 7% (0.9 eV). Removal energies haven't been checked against measurements, and aren't etch rates. They can jump by several eV between coverages, with how well the hole heals. Of about 1,600 whose remaining atoms another calculation also reached, a fifth were over 10% lower with the rest in its lowest known form. RPBE's removal energies can be far below the others'. In one test each on Si, TiN and HfO₂, relaxing the slabs in RPBE at its own volume raised them by 1, 5 and 19% (up to 0.65 eV), which closed under a fifth of that difference. A second search, twice as hard and from another seed, ended over 0.05 eV a cell above or below the first in 3 of 78 plain overlayers, and in 33 of 76 rebuilt layers. Those 33 differed by a median 3% of the mean reaction energy (0.04 eV), and four by over 10%. On the same structures and one k-point, VASP differed from our DFT code by a mean 0.7% in both 173 reaction energies (0.01 eV) and 100 removal energies (0.03 eV). Lower structures can still have been missed. A rebuilt layer's shift of levels depends on the structure that its search ended in, which all the methods share. In 76 such layers a second search moved it by a mean 22% (0.24 eV) in r²SCAN+rVV10, and by up to 2 eV, with a change of sign. It moved 78 plain overlayers' shifts by a mean 4%, and seven of those by 0.05 to 0.5 eV.", "lowest_structure_in_r²SCAN+rVV10": "Back bonds broken in the cell, besides those of the atoms that were exchanged: 2. Added atoms that lie beneath a neighbour: 9. Atoms other than H, N, O, S and halogens that lie over 1.2 Å from the starting places that they best match: 6 Mo (up to 5.6 Å; 3 lifted by over 1.5 Å, and at most 5.2).", "reaction_energies_eV (negative is downhill)": [{"reaction": "O(surface) + 2 HF(g) → 2 F(surface) + H₂O(g)", "mean_from_the_starting_surface": {"r²SCAN+rVV10": -0.5, "RPBE": -0.47, "rev-vdW-DF2": -0.39, "HSE06": -0.39}, "methods_on_its_sign": "they agree", "mean_from_9_to_14_in_the_cell": {"r²SCAN+rVV10": -0.55, "RPBE": -0.19, "rev-vdW-DF2": -0.4, "HSE06": -0.28}}, {"reaction": "O(surface) + F₂(g) → 2 F(surface) + 1/2 O₂(g)", "mean_from_the_starting_surface": {"r²SCAN+rVV10": -3.64, "RPBE": -3.51, "rev-vdW-DF2": -3.39, "HSE06": -3.59}, "methods_on_its_sign": "they agree"}], "the_modified_layer": {"about": "All in r²SCAN+rVV10, as means over each group. For the surface's own atoms, two numbers are the values before and after the modification. Bonds are judged by distance. A back bond joins two of the starting surface's atoms, other than H and terminal groups, and counts as broken once it's 25% longer or another atom has gone into it. ICOHP (more negative for a stronger covalent bond, and not a bond energy) and the bond order ICOBI come from our DFT code's own, still provisional projection, and compare only between bonds of the same elements. Bader's charges are left out where their basins are in doubt. Löwdin's depend on the projection, and show only trends.", "added_atoms": [{"atoms": "18 F, bonded to 1 Mo", "height_over_those_Å": 0.42, "Bader_charge_e": -0.59, "Löwdin_charge_e": -0.39, "F–Mo": {"length_Å": 1.852, "range_Å": [1.81, 1.91], "ICOHP_eV": -5.85, "ICOBI": 0.75}}, {"atoms": "5 F, bonded to 2 Mo, with at least one of those over 0.6 Å above it", "height_over_those_Å": -0.17, "Bader_charge_e": -0.69, "Löwdin_charge_e": -0.5, "F–Mo": {"length_Å": 2.124, "range_Å": [1.93, 2.34], "ICOHP_eV": -2.89, "ICOBI": 0.32}}, {"atoms": "4 F, bonded to 1 Mo, with at least one of those over 0.6 Å above it", "height_over_those_Å": -1.12, "Bader_charge_e": -0.57, "Löwdin_charge_e": -0.37, "F–Mo": {"length_Å": 1.84, "range_Å": [1.82, 1.87], "ICOHP_eV": -6.02, "ICOBI": 0.79}}, {"atoms": "1 F, bonded to 2 Mo", "height_over_those_Å": 0.46, "Bader_charge_e": -0.69, "Löwdin_charge_e": -0.48, "F–Mo": {"length_Å": 2.061, "range_Å": [1.98, 2.15], "ICOHP_eV": -3.14, "ICOBI": 0.33}}], "lowest_and_highest_added_atom_over_the_starting_top_Å": [-2.24, 4.43], "mean_distance_to_the_nearest_like_added_atom_Å": {"F": 2.65}, "the_surface's_atoms": [{"atoms": "3 Mo, bonded to 2 F of the added atoms", "rise_Å": -0.02, "Bader_charge_e": [2.8, 2.88], "change_of_Löwdin_charge_e": 0.1, "back_bonds_an_atom": {"before": 4.0, "kept": 2.0, "lost_in_the_exchange": 2.0, "new": {"O": 1.0}}, "kept_back_bonds": {"to": "O", "length_Å": [1.965, 1.961], "ICOHP_eV": [-5.96, -6.12], "ICOBI": [0.861, 0.892]}}, {"atoms": "2 Mo, bonded to 4 F of the added atoms", "rise_Å": 1.34, "Bader_charge_e": [2.8, 3.0], "change_of_Löwdin_charge_e": 0.23, "back_bonds_an_atom": {"before": 4.0, "kept": 1.5, "lost_in_the_exchange": 2.5}, "kept_back_bonds": {"to": "O", "length_Å": [1.956, 1.812], "ICOHP_eV": [-5.71, -7.98], "ICOBI": [0.802, 1.207]}}, {"atoms": "1 Mo, bonded to 5 F of the added atoms", "rise_Å": 1.33, "Bader_charge_e": [2.8, 3.04], "change_of_Löwdin_charge_e": 0.29, "back_bonds_an_atom": {"before": 4.0, "kept": 1.0, "lost_in_the_exchange": 3.0}, "kept_back_bonds": {"to": "O", "length_Å": [1.939, 1.658], "ICOHP_eV": [-5.21, -12.04], "ICOBI": [0.685, 1.999]}}, {"atoms": "3 lifted Mo, bonded to 5 F of the added atoms", "rise_Å": 4.3, "Bader_charge_e": [2.8, 3.04], "change_of_Löwdin_charge_e": 0.3, "back_bonds_an_atom": {"before": 4.0, "kept": 0.0, "broken": 0.7, "lost_in_the_exchange": 3.3}}], "broken_back_bonds_in_the_cell": 2}, "levels_eV": {"about": "The edges are the highest filled and lowest empty levels on the mesh, from the vacuum over the top face. The whole slab's are often states of its untreated back, so the upper half's take only levels with a third or more of their weight above about the starting slab's middle, and can jump by 1 eV or more as a level crosses that share. They are a thin slab's, which may be surface states, and aren't the bulk's ionisation energy or electron affinity.", "edges": {"r²SCAN+rVV10": {"before": {"whole_slab": [-8.9, -6.58], "upper_half": [-8.9, -6.58]}, "after": {"whole_slab": [-7.28, -6.26], "upper_half": [-8.53, -6.26]}}, "HSE06": {"before": {"whole_slab": [-9.62, -6.35], "upper_half": [-9.62, -6.35]}, "after": {"whole_slab": [-7.97, -5.97], "upper_half": [-9.35, -5.97]}}}, "rise_of_the_vacuum_level_over_the_held_atoms'_potential": {"r²SCAN+rVV10": -1.46, "RPBE": -1.38, "rev-vdW-DF2": -1.39, "HSE06": -1.45}}, "other_structures": {"others_that_r²SCAN+rVV10_relaxed_to_within_0.01_to_0.2_eV_a_cell": 4}, "structure": {"about": "Relaxed in r²SCAN+rVV10, in Cartesian Å, and without its 9 deepest atoms.", "cell": [[11.036, 0.0, 0.0], [0.0, 11.71, 0.0], [0.0, 0.0, 26.0]], "added": ["F 2.91 1.00 12.65", "F 7.39 0.26 12.20", "F 7.08 9.34 12.05", "F 4.01 3.03 11.49", "F 2.56 8.27 11.30", "F 5.09 0.61 11.05", "F 4.91 7.14 10.93", "F 4.77 9.74 10.82", "F 2.70 11.64 10.28", "F 6.90 10.84 9.86", "F 7.42 7.87 9.81", "F 6.07 3.34 9.55", "F 3.76 2.00 9.19", "F 2.92 9.30 8.89", "F 5.10 8.12 8.60", "F 6.31 5.84 8.58", "F 6.30 1.29 8.29", "F 5.06 10.81 8.14", "F 8.47 0.06 8.11", "F 4.17 4.33 8.05", "F 4.44 1.95 6.74", "F 6.38 7.26 6.37", "F 2.69 7.77 6.24", "F 2.72 11.67 6.15", "F 10.12 3.87 6.15", "F 10.14 0.00 6.07", "F 2.70 3.94 6.04", "F 10.09 7.89 5.99"], "others": ["O 5.21 10.81 13.23", "Mo 6.04 10.81 11.80", "Mo 2.98 1.62 10.93", "O 1.50 2.31 10.75", "Mo 3.64 7.93 9.87", "O 2.91 6.60 9.20", "O 0.84 0.14 8.21", "O 0.99 4.01 8.20", "O 0.63 7.90 8.19", "Mo 7.19 7.38 8.06", "Mo 5.38 3.00 7.90", "Mo 6.85 11.00 7.76", "O 8.68 6.76 7.75", "O 7.36 9.28 7.63", "O 6.49 3.64 6.84", "Mo 0.91 0.33 6.55", "Mo 0.86 8.14 6.55", "Mo 0.89 4.23 6.55", "O 0.91 9.86 6.38", "O 0.84 5.95 6.36", "O 0.94 2.05 6.35", "O 6.65 11.43 6.15", "O 0.92 7.80 4.33", "O 0.92 0.00 4.31", "O 0.90 3.90 4.30", "O 4.58 3.86 4.14", "O 8.28 3.86 4.13", "O 4.57 7.77 4.13", "O 4.57 11.67 4.11", "O 8.28 7.76 4.11", "O 8.30 11.68 4.08", "O 2.75 1.87 3.88", "O 2.75 5.77 3.88", "O 2.75 9.67 3.88", "O 6.43 1.87 3.88", "O 6.43 5.77 3.88", "O 6.43 9.67 3.88", "O 10.11 1.87 3.88", "O 10.11 5.77 3.88", "O 10.11 9.67 3.88", "Mo 2.75 3.60 3.66", "Mo 2.75 7.51 3.66", "Mo 2.75 11.41 3.66", "Mo 6.43 3.60 3.66", "Mo 6.43 7.51 3.66", "Mo 6.43 11.41 3.66", "Mo 10.11 3.60 3.66", "Mo 10.11 7.51 3.66", "Mo 10.11 11.41 3.66"]}, "beyond_DFT": {"method": "The RPA is exact exchange and the random-phase approximation's correlation on PBEsol's orbitals, in our DFT code, as single points without spin on the r²SCAN+rVV10 structures, and rSE adds renormalised single excitations. The slabs have one shifted k-point, or 2×2 where that needed a large correction, and 10 Å or more of vacuum, and the response a cutoff of 200 eV, with our DFT code's own corrections for the mesh and that cutoff. A 2×2 mesh moved three such energies by at most 2%, and six with large corrections by 1 to 22% (about 0.02 eV at most). 400 eV moved three on Si(100) by about 1%. These values haven't been checked against measurements.", "k_mesh": "1×1", "reaction": "O(surface) + 2 HF(g) → 2 F(surface) + H₂O(g)", "mean_from_the_starting_surface_eV": {"RPA": -0.13, "RPA+rSE": -0.55}, "doubts": ["rSE may overbind on a metal with an empty d shell: against 13 measured adsorptions on TiO₂ it did so by a mean 29% (0.23 eV), where the plain RPA erred by 8%."]}, "run_times": ["r²SCAN+rVV10 relaxation of the starting surface in our DFT code, with other functionals' single points (72 atoms): 564 s on 16 vCPUs (AMD EPYC).", "r²SCAN+rVV10 relaxations of a gas in our DFT code, with other functionals' single points, 4 runs (2 to 3 atoms): 143 to 1,851 s each on 8 vCPUs (AMD EPYC).", "relaxations with the treatment undone, on the learned potential PET-MAD-S (1.6): 83 s on 16 vCPUs (Intel Xeon 6975P-C).", "HSE06 single points in our DFT code, from r²SCAN+rVV10's states (72 atoms): 723 s on 32 vCPUs (AMD EPYC 9755).", "basin hopping on the learned potentials PET-MAD-XS and PET-MAD-S (1.6), 2 runs (86 atoms): 3,200 to 3,216 s each on 16 vCPUs (AMD EPYC).", "random changes to structures, with no calculation, 2 runs: 8 to 9 s each on 4 vCPUs (AMD EPYC).", "relaxations with a learned potential, and not DFT, 2 runs (86 atoms): 23 to 48 s each on one shared H100.", "r²SCAN+rVV10 relaxations of a coverage's candidates in our DFT code, with other functionals' single points (86 atoms): 4,321 s on 16 vCPUs (AMD EPYC).", "HSE06 single points in our DFT code, from r²SCAN+rVV10's states (86 atoms): 64 s on one H100.", "the RPA on PBEsol's orbitals, in our DFT code, 3 runs (3 to 86 atoms): 14 to 83 s each on one H100.", "the RPA on PBEsol's orbitals, in our DFT code (2 atoms): 10 s on one H200."]}